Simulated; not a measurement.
{"step": "Ti(CH3)Cl3* → TiCl3* + CH3*", "covered_by": "N(CH3)2*, 5 in the cell, or 3.7 a nm²", "face": "C54-TiSi₂(111)", "about": "Part of a network of reactions for the thermal atomic layer deposition of TiSi2 on itself. The slab was cut from the crystal at rev-vdW-DF2's lattice (a = 4.805, b = 8.267, c = 8.541 Å), and is 6.9 Å thick, with its lowest 42% of atoms held and Si outermost. In rev-vdW-DF2 it had the lowest surface energy of 26 endings of 9 low-index faces that aren't polar, each in its smallest cell, at chemical potentials midway between those of the film's equilibria with its two neighbouring solids. In rev-vdW-DF2's tests of this slab with Cl, CO and an adatom, a finer k-mesh than the energies' moved an energy of adsorption by up to 0.01 eV (1.1%), a wider cell (where the site was the same) by 0.006 eV (0.5%), and more held layers by 0.04 eV (3.5%), where the percentages are of those energies' mean size. The film is taken to be this form of the crystal, though it may grow in another, or be amorphous.", "method": "Plane-wave PAW DFT in our DFT code. rev-vdW-DF2 made the structures and vibrations, from starts that learned potentials proposed, and r²SCAN+rVV10, optB88-vdW and RPBE are single points on those structures. optB88-vdW is close kin to rev-vdW-DF2, so their agreement shows little. RPBE has no dispersion, so it binds large fragments too weakly, to the slab and to each other. A star marks what is adsorbed. Energies are electronic, with no zero-point energy unless they say so. PET-MAD ran with D3 dispersion. The slab is Ti24Si48, with its lowest 30 atoms held, in a cell of 1.36 nm² by 25 Å, with a dipole correction. Its k-mesh is 2×2 shifted for structures and 3×3 for energies, which are extrapolated from a Gaussian smearing of 0.2 eV. Each energy had a search for lower electronic states. rev-vdW-DF2's also tested for a magnet, and the other methods have spin only where it found one. In a bond or a structure the slab's atoms are marked (s) and the layer's (l), and z is from the slab's highest atom under the layer alone. Atoms count as bonded within 1.22 times the sum of their covalent radii plus 0.1 Å, and hollows of different stacking aren't told apart. Wavenumbers are with the slab held still, so by the reduced mass the stretch of a bond to one of its atoms is too low, by up to about half where that atom is much the lighter. The layer is held still too, so the stretch of a heavy atom's bond to one of its light atoms can be several times too low. The layer's copies are spectators, and whatever the equation names is added to them. Every structure has that same count, which stay whole on the slab but are arranged anew, and its energy is taken against the layer alone, as its own search arranged it, which needn't be the lowest way. What is added can squeeze the spectators into the rest of a small cell, which can cost more than on a wide face at this coverage. Only a metal atom that is added, bare or in a complex, may bond to spectators, and not if one of its ligands is their like. Any other bond to one counts as another species, and so as another step. Whether such a layer would form, or last at a process's temperature, isn't tested here. Each reactant and product is at its lowest found, in a cell of its own with the whole layer. But Ti(CH3)Cl3* was sought by landing the free molecule, so a lower form may lie behind a barrier. A path may pass through such a form, and the values still count from the given one.", "the_layer_alone_in_rev-vdW-DF2": {"copies_by_their_bonds": {"N to 1 Si and 1 Ti": 3, "N to 1 Si": 2}}, "search": "The learned potential PET-MAD began 18 scans and 40 guesses with the bonds half made, tried tops in 64 further arrangements of the spectators, and refined the lowest. Another search began from a low pose of Ti(CH3)Cl3* that DFT had relaxed. DFT tried only the lowest few paths, and a lower one may exist. Moves between sites, of the spectators too, are taken to be faster than the step.", "known_errors": ["Against 15 barriers of small molecules on Ru, Rh, Ir and NiAl, derived from measurements (three are those of functionals that match molecular beams, one of them RPBE), the mean absolute error was 0.41 eV (46% of the mean size) in rev-vdW-DF2, 0.50 (55%) in r²SCAN+rVV10, 0.35 (39%) in optB88-vdW and 0.16 (18%) in RPBE. On average rev-vdW-DF2 put the 7 from the gas 0.56 eV (77%) too low, the 5 splittings on the surface 0.29 eV (31%) too low and the 3 recombinations 0.28 eV (22%) too high. In rev-vdW-DF2, 29 differences between them of over 0.2 eV (0.87 on average) were 58% off, and 86% had the right sign. So rev-vdW-DF2 missed our pass mark (0.2 eV and 25%, with differences under 50% off and 85% right in sign). RPBE met it. Trends between faces are barely tested. No measured case had a halogen, a precursor or a large ligand, or was on Mo or a silicide.", "In all 26 whole reactions that were checked against tabulated enthalpies (of metal halides, carbonyls and RuO₄), all four methods put the way from the gaseous precursor to the film too far uphill, by a mean 1.6 to 1.9 eV a molecule (47% to 57% of the mean size). Their spread doesn't show this error, and how it's shared among the steps is unknown.", "That check is of clean faces. Among spectators only two values were checked, water's binding among O on Ru and CO's barrier to burning among O on Rh (with 0.44 of a layer, against the measured 0.5), and the mean absolute error was 0.18 eV (20% of the mean size) in rev-vdW-DF2, 0.33 (37%) in r²SCAN+rVV10, 0.18 (21%) in optB88-vdW and 0.27 (30%) in RPBE. These are too few for a pass.", "A lower arrangement may exist. A fragment that is no step's reactant has seldom had such a start.", "Of 161 random states and tops on covered faces, a search twice as long from another seed found one lower by over 0.1 eV for 29 (18%), by 1.12 eV at most, and only a higher one for 25. It found one for 1 of the 2 that had none.", "In 14 random cases with no spin in the narrower cells, VASP's r²SCAN+rVV10 gave the saddles' heights over their two ends within 0.008 eV of this program's on average (1.0% of their mean size), and 0.04 eV at worst."], "outcome": "The top is a saddle that was converged on DFT's forces, with a negative curvature along its mode. DFT relaxations from its two sides gave the structures before and after it. Those could stop at 0.05 eV/Å, so either may be a shelf and no true minimum.", "top_above_the_reactants_eV": {"covered": {"rev-vdW-DF2": 0.79, "r²SCAN+rVV10": 0.6, "optB88-vdW": 0.74, "RPBE": 1.03, "range": "0.43 eV, 54% of their mean size (0.19 eV without RPBE)"}, "clean": {"rev-vdW-DF2": 0.16, "r²SCAN+rVV10": 0.15, "optB88-vdW": 0.2, "RPBE": 0.42}}, "top_above_the_free_molecule_eV": {"covered": {"rev-vdW-DF2": 0.24, "r²SCAN+rVV10": 0.01, "optB88-vdW": 0.01, "RPBE": 1.09, "range": "1.08 eV, 320% of their mean size (0.23 eV without RPBE)", "signs": "too near zero to tell"}, "clean": {"rev-vdW-DF2": -0.95, "r²SCAN+rVV10": -0.93, "optB88-vdW": -0.94, "RPBE": 0.51}}, "rise_of_the_top_from_the_clean_face_eV": {"rev-vdW-DF2": 1.19, "r²SCAN+rVV10": 0.94, "optB88-vdW": 0.94, "RPBE": 0.58, "range": "0.61 eV, 67% of their mean size (0.25 eV without RPBE)", "signs": "agree"}, "rates": {"about": "By transition-state theory, at kT/h over the highest in free energy of the top and the two sides, with no tunnelling, diffusion or count of equivalent paths. Where two fragments meet, a constant is per site, and is to be multiplied by both coverages. The adsorbate's atoms vibrate harmonically on a rigid slab, with imaginary modes and those under 50 cm⁻¹ raised to that, which understates the entropy of what is loosely bound. They leave out the layer's own vibrations and the entropy of its arrangements. The products apart have no energy here, so no rise to them is counted.", "°C": [200, 300, 400], "forward": {"rev-vdW-DF2_zero_point_change_to_the_top_eV": 0.03, "rev-vdW-DF2_prefactor_over_the_top_at_300_°C_per_s": "1.1e+12", "log10_rate_constant_per_s": {"rev-vdW-DF2": [3.3, 4.8, 5.9], "r²SCAN+rVV10": [5.3, 6.5, 7.3], "optB88-vdW": [3.8, 5.2, 6.2], "RPBE": [0.7, 2.7, 4.0], "range": [4.6, 3.8, 3.3], "range_without_RPBE": [2.0, 1.7, 1.4]}}, "from_the_gas": {"about": "Of an ideal gas that is trapped at every collision, and then either leaves or takes this step, on 15 sites a nm². It assumes a free way to where the path begins, which may be a ready hole in the layer, so the real chance may be orders of magnitude lower.", "collisions_per_site_and_s_at_10_Pa": [6200.0, 5600.0, 5200.0], "log10_chance_per_collision_if_the_way_in_is_free": {"rev-vdW-DF2": [-7.4, -6.7, -6.2], "r²SCAN+rVV10": [-5.0, -4.7, -4.5], "optB88-vdW": [-4.9, -4.7, -4.5], "RPBE": [-16.5, -14.2, -12.6], "range": [11.6, 9.5, 8.1], "range_without_RPBE": [2.5, 2.0, 1.7]}}}, "in_rev-vdW-DF2": {"apart": {"Ti(CH3)Cl3*": "it lies clear of the slab", "CH3*": "C to 1 Si"}, "along_the_path": {"before": {"eV_against_the_top_on_the_structures_mesh": -0.14, "parting_Ti1–C2_Å": 2.38, "bonded": "C to 1 Si"}, "top": {"eV_against_the_top_on_the_structures_mesh": 0.0, "parting_Ti1–C2_Å": 3.05, "bonded": "C to 1 Si"}, "after": {"eV_against_the_top_on_the_structures_mesh": -0.02, "parting_Ti1–C2_Å": 3.58, "bonded": "C to 1 Si"}}, "at_the_top": {"bonds_to_the_slab_Å": {"C2–Si(s)": [1.96]}, "own_bonds_Å": {"C2–H3": 1.1, "C2–H4": 1.1, "C2–H5": 1.1, "Ti1–Cl6": 2.23, "Ti1–Cl7": 2.23, "Ti1–Cl8": 2.24}, "bader_charge_e": -0.84, "bader_charges_e": {"Ti1": 1.63, "C2": -0.67, "H3": 0.02, "H4": 0.02, "H5": -0.02, "Cl6": -0.61, "Cl7": -0.6, "Cl8": -0.61}, "work_function_eV": {"the_layer_alone": 3.29, "with_it": 4.33}, "moment_of_the_cell_μB": 1.15, "wavenumbers_cm-1": "61i 21 26 32 50 59 73 90 101 125 167 262 315 427 439 442 699 737 1111 1393 1397 2916 3009 3055", "to_the_nearest_spectators_Å": ["H4–H(l) 2.09", "H3–H(l) 2.79", "Ti1–H(l) 2.99"], "structure_Å": "Ti1 0.00 0.00 4.69; C2 -1.10 0.10 1.85; H3 -1.82 0.81 2.28; H4 -1.28 -0.91 2.23; H5 -0.07 0.42 2.09; Cl6 -0.59 -2.14 4.88; Cl7 2.18 0.34 4.97; Cl8 -1.42 1.68 5.11; Si(s) -1.28 0.14 -0.10; H(l) -2.11 -2.69 1.51; H(l) -2.07 3.40 1.29; H(l) 1.15 2.16 2.98"}}, "notes": ["Ti(CH3)Cl3* is bound differently on the clean face (Ti to 3 Si and 1 Ti; C to 1 Si; Cl to 1 Si), so the two faces' values are of unlike states.", "The two faces' tops are bound in unlike ways, so their difference includes a change of path."], "doubts": ["The barrier to getting through the layer from the gas has no estimate here, and may be what limits this step.", "Some of these results are doubtful; see the notes after them."], "notes_on_the_results": {"doubts": ["In rev-vdW-DF2 1 of 5 starts of Ti(CH3)Cl3* on the clean face didn't stay as they were. The lowest of those became TiCl3* + CH3*, 0.35 eV below the given state, which may be short-lived.", "The clean face's top moves an atom of the slab by 0.83 Å, so it doesn't simply lie on the face as that was cut."]}, "run_times": ["a search for a fragment's layers with the learned potential PET-MAD (180 atoms): 5,243 s on 16 vCPUs (AMD EPYC).", "anneals by molecular dynamics, and relaxations with a learned potential, and not DFT (117 atoms): 127 s on one shared H100.", "relaxations with a learned potential, and not DFT (117 atoms): 2 s on one shared H100.", "rev-vdW-DF2 relaxation of a slab in our DFT code, 5 runs (117 atoms): 136 to 272 s each on 16 vCPUs (AMD EPYC, Intel Xeon).", "rev-vdW-DF2 single point on a slab in our DFT code, with a search for lower electronic states, 2 runs (117 atoms): 78 to 221 s each on 16 vCPUs (AMD EPYC, Intel Xeon).", "a search for a fragment's poses with the learned potential PET-MAD (80 atoms): 758 s on 16 vCPUs (AMD EPYC).", "a search for a step's saddles with the learned potential PET-MAD, 4 runs (80 to 125 atoms): 1,007 to 2,767 s each on 16 vCPUs (AMD EPYC, Intel Xeon).", "a search for a fragment's poses among spectators with the learned potential PET-MAD (125 atoms): 1,981 s on 16 vCPUs (Intel Xeon).", "rev-vdW-DF2 search for a saddle and its ends in our DFT code, with the learned potential PET-MAD choosing the steps, 3 runs (125 atoms): 1,107 to 2,851 s each on 16 vCPUs (Intel Xeon).", "r²SCAN+rVV10 single point on a slab in our DFT code, with a search for lower electronic states (117 atoms): 179 s on 16 vCPUs (AMD EPYC).", "optB88-vdW single point on a slab in our DFT code, with a search for lower electronic states (117 atoms): 63 s on 16 vCPUs (AMD EPYC).", "RPBE single point on a slab in our DFT code, with a search for lower electronic states (117 atoms): 45 s on 16 vCPUs (AMD EPYC).", "rev-vdW-DF2 single point on a slab in our DFT code, with a search for lower electronic states (125 atoms): 521 s on 32 vCPUs (Intel Xeon).", "r²SCAN+rVV10 single point on a slab in our DFT code, with a search for lower electronic states (125 atoms): 454 s on 32 vCPUs (AMD EPYC).", "optB88-vdW single point on a slab in our DFT code, with a search for lower electronic states (125 atoms): 266 s on 32 vCPUs (AMD EPYC).", "RPBE single point on a slab in our DFT code, with a search for lower electronic states (125 atoms): 450 s on 32 vCPUs (Intel Xeon).", "rev-vdW-DF2 force constants of an adsorbate by finite differences in our DFT code, 2 runs (125 atoms): 801 to 1,610 s each on 16 vCPUs (Intel Xeon)."]}